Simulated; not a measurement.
{"material": "amorphous Al₀.₉Sc₀.₁O₁.₅ on Ge", "family": "amorphous insulators on silicon, germanium and other cubic channels", "design": {"channel": "Ge", "host": "Al", "guest": "Sc", "share": 0.1, "nitrogen": 0}, "what": "one cell of amorphous Al₀.₉Sc₀.₁O₁.₅", "formula": "Al45Sc5O75", "method": "Quenched from the melt with the learned potential PET-MAD, which also gave the vibrations, and relaxed with its cell in r²SCAN (our DFT code). The gap with vibrations is from one snapshot, so its difference from the gap at rest is noisy. A gap is at Γ. It passes over one filled level for every 20 anions, and up to as many empty ones that are spread over fewer than ten atoms. The number of empty levels that are passed over is 4 in r²SCAN, 0 in HSE06, and in dielectric-dependent PBE0 0 at rest and 0 in the snapshot. So those four gaps may not all end on the same level. With no empty level passed over in each, and the same filled ones, the gaps would be 4.32, 5.45, 7.17 and 6.98 eV. Our DFT code is version 0.2.0, and VASP is version 6.6.1, in our patched build r10. PET-MAD gives forces in two ways, as the gradient of its energy and by a quicker direct prediction, which needn't agree with it. This cell was quenched with the gradient, and the glasses in the method's own check against measurements with the direct forces. The optical permittivity is from r²SCAN in VASP.", "check_against_measurements": {"summary": "This method failed its check, against internal photoemission from one group on 12 channels and photoemission from seven groups on silicon. Between channels, a change in the insulator's conduction edge over the channel's valence edge was 0.68 eV off (root mean square), where 0.5 was allowed and predicting no change gives 0.70. A change of insulator was 0.69 eV off for electrons, against 0.64, and 0.87 for holes, against 0.92. Without silica, both were about twice as far off as predicting no change. Against internal photoemission, the conduction edges of insulators other than silica lay 0.5 eV too low on silicon, on average, and 0.5 eV too high on germanium. Barriers for holes were 0.7 eV too high on average, and Al₂O₃'s and HfO₂'s on silicon 0.9 to 2.3 eV too high. Nine of the alloy channels weren't compared, SiGe among them. The channel's gap, which the barrier for electrons subtracts, is unchecked, as are the density, the permittivity and the bonds.", "properties": {}}, "caveats": ["By our own rule, a cell is partly crystallised if its cations' strongest Bragg peak is over half a perfect crystal's. Glassy ones have 0.15 to 0.4 of it, and some lie between.", "The hybrid's gaps of these glasses can miss those of real films by about 2 eV either way. Silica's is 9.9 eV against a measured 8.9 (Afanas'ev and Stesmans, 2000)."], "quench_ps": 14.4, "partly_crystallised": false, "density_g_cm3": 3.175, "optical_permittivity_zz": 2.892, "gap_ev": {"r2scan": null, "hse06": 5.447, "dielectric_dependent_pbe0": 7.166, "dielectric_dependent_pbe0_with_vibrations": 6.975}, "cations": {"Al": {"anions_around": 4.644, "median_bond_angstrom": 1.814}, "Sc": {"anions_around": 5.6, "median_bond_angstrom": 2.12}}, "largest_force_left_ev_angstrom": 0.052, "structure_from_learned_potential": {"lattice_angstrom": [[11.108, 0.0, 0.0], [0.0, 11.108, 0.0], [0.0, 0.0, 11.108]], "sites_fractional": [["Al", 0.4252, 0.5607, 0.0017], ["O", 0.5203, 0.2429, 0.6221], ["O", 0.5419, 0.5132, 0.9103], ["O", 0.7527, 0.3415, 0.0261], ["Al", 0.0578, 0.222, 0.9986], ["Al", 0.2032, 0.5682, 0.148], ["O", 0.4163, 0.0538, 0.0253], ["Al", 0.5034, 0.1487, 0.9264], ["Al", 0.2653, 0.4624, 0.4482], ["Al", 0.0166, 0.8919, 0.4578], ["Al", 0.5885, 0.8161, 0.5789], ["O", 0.3132, 0.6035, 0.8976], ["O", 0.784, 0.3175, 0.5705], ["O", 0.1545, 0.4649, 0.577], ["O", 0.7921, 0.9363, 0.8512], ["Al", 0.6624, 0.0339, 0.0934], ["Al", 0.6053, 0.3824, 0.9753], ["O", 0.6528, 0.3185, 0.8337], ["Al", 0.0497, 0.5746, 0.5193], ["Al", 0.0103, 0.4162, 0.8214], ["O", 0.8664, 0.731, 0.9902], ["Al", 0.6531, 0.6852, 0.3755], ["O", 0.796, 0.0156, 0.1749], ["O", 0.4063, 0.8446, 0.8969], ["O", 0.9822, 0.0644, 0.7263], ["O", 0.5753, 0.8379, 0.4244], ["O", 0.8627, 0.8635, 0.4902], ["Sc", 0.8096, 0.8288, 0.1433], ["O", 0.0455, 0.5673, 0.7801], ["O", 0.4648, 0.7563, 0.6573], ["Sc", 0.5452, 0.5894, 0.7377], ["O", 0.5618, 0.0845, 0.2111], ["O", 0.391, 0.2079, 0.8265], ["Al", 0.5329, 0.4743, 0.3191], ["O", 0.3838, 0.9988, 0.597], ["O", 0.1907, 0.8077, 0.9851], ["O", 0.644, 0.8812, 0.0516], ["O", 0.4797, 0.6938, 0.0632], ["O", 0.7627, 0.7471, 0.284], ["Al", 0.3456, 0.3124, 0.0877], ["Al", 0.224, 0.7368, 0.3709], ["O", 0.8844, 0.1023, 0.5125], ["O", 0.3397, 0.2066, 0.2044], ["Al", 0.7915, 0.7738, 0.857], ["Al", 0.5432, 0.8007, 0.9599], ["Al", 0.2815, 0.0055, 0.4707], ["Sc", 0.2659, 0.9724, 0.9671], ["Al", 0.7421, 0.4002, 0.1765], ["Al", 0.2789, 0.7571, 0.8671], ["Al", 0.9386, 0.0037, 0.8629], ["O", 0.6888, 0.6906, 0.5474], ["O", 0.2412, 0.9282, 0.7657], ["O", 0.0284, 0.7301, 0.5691], ["O", 0.9931, 0.2649, 0.3586], ["O", 0.7472, 0.2641, 0.2654], ["O", 0.5045, 0.2986, 0.364], ["Al", 0.7527, 0.4638, 0.5185], ["O", 0.6182, 0.4576, 0.6233], ["O", 0.1693, 0.5949, 0.411], ["Al", 0.9827, 0.4958, 0.0918], ["Al", 0.136, 0.0332, 0.7038], ["O", 0.2162, 0.7178, 0.7188], ["O", 0.22, 0.2861, 0.996], ["O", 0.6789, 0.9375, 0.6285], ["O", 0.4463, 0.8908, 0.2279], ["Al", 0.664, 0.2921, 0.6787], ["Al", 0.1041, 0.3143, 0.261], ["O", 0.4844, 0.2882, 0.0158], ["Al", 0.0409, 0.1436, 0.4545], ["Al", 0.6176, 0.1941, 0.3216], ["O", 0.2917, 0.8328, 0.4787], ["O", 0.6778, 0.5094, 0.3871], ["O", 0.9948, 0.88, 0.1152], ["O", 0.0132, 0.8481, 0.8501], ["Al", 0.0313, 0.7263, 0.7371], ["O", 0.3176, 0.3165, 0.5328], ["Al", 0.382, 0.0478, 0.1861], ["O", 0.0998, 0.456, 0.1934], ["Al", 0.4619, 0.3908, 0.5723], ["Al", 0.6826, 0.0188, 0.7686], ["O", 0.6638, 0.1239, 0.964], ["Sc", 0.8951, 0.1523, 0.2448], ["Sc", 0.2377, 0.5321, 0.7478], ["O", 0.4224, 0.4942, 0.4453], ["O", 0.9154, 0.1414, 0.9519], ["Al", 0.7874, 0.2398, 0.8989], ["O", 0.5315, 0.0493, 0.7914], ["Al", 0.8485, 0.7175, 0.5669], ["Al", 0.8963, 0.2055, 0.6474], ["O", 0.3991, 0.4889, 0.6886], ["Al", 0.2388, 0.2271, 0.8473], ["O", 0.8634, 0.7209, 0.7252], ["Al", 0.093, 0.9402, 0.2216], ["O", 0.8578, 0.5001, 0.1775], ["O", 0.3345, 0.4783, 0.1047], ["O", 0.0989, 0.8239, 0.3366], ["O", 0.5192, 0.6412, 0.2985], ["Al", 0.0316, 0.7721, 0.0028], ["O", 0.2056, 0.1403, 0.4189], ["O", 0.0473, 0.2058, 0.1532], ["Al", 0.426, 0.125, 0.6907], ["O", 0.0057, 0.3856, 0.9762], ["O", 0.6362, 0.734, 0.845], ["O", 0.1418, 0.1038, 0.903], ["O", 0.7549, 0.1527, 0.7261], ["Al", 0.4366, 0.7367, 0.2079], ["O", 0.5883, 0.4428, 0.1664], ["O", 0.8998, 0.3143, 0.7797], ["O", 0.2823, 0.6876, 0.2286], ["Al", 0.5362, 0.9677, 0.343], ["O", 0.4004, 0.0586, 0.3681], ["O", 0.0069, 0.0216, 0.3358], ["Al", 0.3274, 0.8448, 0.6444], ["O", 0.2289, 0.9878, 0.1589], ["O", 0.2342, 0.1601, 0.6883], ["O", 0.1189, 0.9812, 0.5469], ["O", 0.1615, 0.3563, 0.7773], ["Al", 0.7686, 0.9973, 0.5058], ["O", 0.2401, 0.3597, 0.3313], ["Al", 0.3396, 0.2313, 0.3669], ["Al", 0.1804, 0.2987, 0.6191], ["O", 0.0412, 0.2434, 0.583], ["O", 0.0769, 0.6246, 0.0596], ["O", 0.8891, 0.5577, 0.522], ["O", 0.6549, 0.0644, 0.4134]]}, "structure_after_r2scan": {"lattice_angstrom": [[10.909, -0.023, 0.134], [-0.023, 10.871, 0.042], [0.134, 0.042, 11.639]], "sites_fractional": [["Al", 0.4202, 0.5717, 0.9897], ["O", 0.5161, 0.2402, 0.6298], ["O", 0.5429, 0.5186, 0.9079], ["O", 0.7448, 0.351, 0.0165], ["Al", 0.0536, 0.2181, 0.0064], ["Al", 0.2018, 0.5704, 0.1463], ["O", 0.4235, 0.0542, 0.0364], ["Al", 0.5044, 0.1417, 0.9253], ["Al", 0.2655, 0.4591, 0.4566], ["Al", 0.019, 0.8888, 0.4586], ["Al", 0.5843, 0.8158, 0.5761], ["O", 0.3328, 0.6243, 0.8749], ["O", 0.7866, 0.3208, 0.5757], ["O", 0.1554, 0.4715, 0.5892], ["O", 0.796, 0.9406, 0.8428], ["Al", 0.6657, 0.0388, 0.0915], ["Al", 0.6025, 0.3813, 0.9556], ["O", 0.652, 0.3148, 0.8273], ["Al", 0.0512, 0.5769, 0.5249], ["Al", 0.0073, 0.4156, 0.8306], ["O", 0.8648, 0.7345, 0.9864], ["Al", 0.6516, 0.6868, 0.3786], ["O", 0.8016, 0.0172, 0.1665], ["O", 0.4053, 0.863, 0.9053], ["O", 0.989, 0.0688, 0.7261], ["O", 0.5706, 0.8365, 0.4292], ["O", 0.8623, 0.8603, 0.4895], ["Sc", 0.8088, 0.826, 0.1405], ["O", 0.0429, 0.5697, 0.7933], ["O", 0.4603, 0.7561, 0.6579], ["Sc", 0.5351, 0.5925, 0.7427], ["O", 0.5656, 0.0868, 0.2103], ["O", 0.3842, 0.1884, 0.8342], ["Al", 0.5341, 0.4726, 0.3306], ["O", 0.3845, 0.9986, 0.591], ["O", 0.1905, 0.8092, 0.9737], ["O", 0.647, 0.8837, 0.0504], ["O", 0.4774, 0.6982, 0.0612], ["O", 0.7537, 0.7575, 0.2824], ["Al", 0.3441, 0.3123, 0.082], ["Al", 0.2292, 0.7312, 0.3688], ["O", 0.8887, 0.1015, 0.518], ["O", 0.3385, 0.212, 0.2033], ["Al", 0.7918, 0.7763, 0.8574], ["Al", 0.5422, 0.8106, 0.9609], ["Al", 0.2881, 0.0049, 0.4669], ["Sc", 0.2656, 0.9755, 0.989], ["Al", 0.733, 0.4004, 0.1639], ["Al", 0.2806, 0.7812, 0.8493], ["Al", 0.9484, 0.0087, 0.8605], ["O", 0.6877, 0.691, 0.5502], ["O", 0.2463, 0.9231, 0.7536], ["O", 0.0282, 0.7328, 0.575], ["O", 0.9947, 0.2643, 0.3582], ["O", 0.7502, 0.265, 0.2539], ["O", 0.5037, 0.2943, 0.3693], ["Al", 0.7492, 0.469, 0.5254], ["O", 0.6151, 0.459, 0.6289], ["O", 0.1695, 0.591, 0.4171], ["Al", 0.9827, 0.4927, 0.0914], ["Al", 0.1393, 0.0267, 0.6918], ["O", 0.211, 0.7173, 0.7119], ["O", 0.219, 0.2753, 0.9956], ["O", 0.6766, 0.9399, 0.6197], ["O", 0.4538, 0.8872, 0.2301], ["Al", 0.6635, 0.2906, 0.6791], ["Al", 0.1085, 0.3127, 0.2625], ["O", 0.4811, 0.2907, 0.0052], ["Al", 0.0421, 0.148, 0.4552], ["Al", 0.6195, 0.1961, 0.3151], ["O", 0.2948, 0.8288, 0.4729], ["O", 0.6768, 0.5137, 0.3988], ["O", 0.0007, 0.87, 0.1205], ["O", 0.0136, 0.8472, 0.8479], ["Al", 0.0295, 0.7263, 0.7385], ["O", 0.313, 0.3163, 0.5364], ["Al", 0.3891, 0.0482, 0.1901], ["O", 0.0999, 0.4524, 0.1902], ["Al", 0.4587, 0.3895, 0.5788], ["Al", 0.6871, 0.012, 0.756], ["O", 0.664, 0.1282, 0.9661], ["Sc", 0.8953, 0.1482, 0.2509], ["Sc", 0.2352, 0.5362, 0.7525], ["O", 0.425, 0.4955, 0.4564], ["O", 0.913, 0.1426, 0.9501], ["Al", 0.7866, 0.2394, 0.8981], ["O", 0.5371, 0.0449, 0.7915], ["Al", 0.8476, 0.7189, 0.5744], ["Al", 0.8988, 0.2066, 0.648], ["O", 0.3956, 0.4811, 0.6944], ["Al", 0.231, 0.2181, 0.8504], ["O", 0.8596, 0.7211, 0.7266], ["Al", 0.0911, 0.9317, 0.2278], ["O", 0.8508, 0.5035, 0.1679], ["O", 0.327, 0.4831, 0.085], ["O", 0.1, 0.8176, 0.341], ["O", 0.5177, 0.6407, 0.3017], ["Al", 0.0315, 0.7713, 0.9992], ["O", 0.2082, 0.1382, 0.4153], ["O", 0.0446, 0.2054, 0.1562], ["Al", 0.423, 0.1162, 0.6972], ["O", 0.003, 0.3826, 0.9788], ["O", 0.6319, 0.7422, 0.8468], ["O", 0.133, 0.0923, 0.9123], ["O", 0.7558, 0.1512, 0.7195], ["Al", 0.4421, 0.731, 0.2048], ["O", 0.5789, 0.4357, 0.1865], ["O", 0.8988, 0.3141, 0.7822], ["O", 0.2825, 0.6836, 0.2289], ["Al", 0.5436, 0.9625, 0.3385], ["O", 0.4057, 0.0574, 0.3636], ["O", 0.0057, 0.0174, 0.3397], ["Al", 0.3214, 0.839, 0.6303], ["O", 0.2321, 0.9825, 0.1673], ["O", 0.2342, 0.1592, 0.694], ["O", 0.1224, 0.9784, 0.5443], ["O", 0.1588, 0.3535, 0.7834], ["Al", 0.7698, 0.9978, 0.5008], ["O", 0.2416, 0.3639, 0.3369], ["Al", 0.342, 0.2315, 0.3614], ["Al", 0.1806, 0.3019, 0.6293], ["O", 0.0448, 0.2473, 0.5795], ["O", 0.0786, 0.6236, 0.0586], ["O", 0.8893, 0.5596, 0.5273], ["O", 0.666, 0.0628, 0.4004]]}, "notes_on_the_results": {"why_null": "Values of r2scan that aren't known to be sound are left out."}, "run_times": ["r²SCAN and HSE06 on the channel's crystal in our DFT code (8 atoms): 44 s on 16 vCPUs (Intel Xeon).", "melt and quench of the insulator on the channel with PET-MAD, 10 runs (254 atoms): 1,307 to 1,928 s each on 16 vCPUs (AMD EPYC).", "r²SCAN relaxation of the stack in our DFT code, 10 runs (254 atoms): 185 to 404 s each on 16 vCPUs (AMD EPYC, Intel Xeon).", "melt, quench and vibrations of the glass with PET-MAD, on its energy's gradient, 6 runs (125 atoms): 2,994 to 4,761 s each on 4 vCPUs (AMD EPYC, Intel Xeon).", "r²SCAN relaxation of the glass in our DFT code, 6 runs (125 atoms): 98 to 219 s each on 16 vCPUs (AMD EPYC).", "levels of the glass in our DFT code, once with HSE06 and twice with dielectric-dependent PBE0, 6 runs (125 atoms): 138 to 210 s each on 16 vCPUs (AMD EPYC)."]}